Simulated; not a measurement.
{"formula": "Pd3Cu3Al2", "space_group": "Pmmm", "property": "electric field gradients and quadrupole couplings", "method": {"name": "r²SCAN", "program": "our DFT code", "known_error": "In our tests on 74 crystals, 83 quadrupole couplings of various elements lay typically 10% from the measured ones, and within 25% four times in five, though small ones can be far off."}, "notes": ["The gradients are for atoms at rest. Vzz is the tensor's principal value of largest size. A coupling is the size of eQVzz/h, for the isotope's tabulated quadrupole moment Q (Stone, IAEA, INDC(NDS)-0833, 2021). A site's number counts its element's sites in the structure's order."], "caution": "Some of these results are doubtful; see the notes after them.", "structure": {"cell": {"a": 3.827, "b": 3.905, "c": 7.099}, "sites": [["Pd", "1a", 0, 0, 0], ["Pd", "1c", 0, 0, 0.5], ["Pd", "1f", 0.5, 0.5, 0], ["Cu", "1h", 0.5, 0.5, 0.5], ["Cu", "2r", 0, 0.5, 0.2561], ["Al", "2s", 0.5, 0, 0.248]], "relaxed_in": "r²SCAN", "starting_structure": "a calculated one from the Alexandria database"}, "values": {"sites": {"Pd1": {"Vzz_1e21_V_per_m2": -8.6, "asymmetry": 0.72, "isotope": "105Pd", "quadrupole_coupling_size_MHz": 137, "highest_NQR_line_MHz": 38.0}, "Pd2": {"Vzz_1e21_V_per_m2": -6.4, "asymmetry": 0.36, "isotope": "105Pd", "quadrupole_coupling_size_MHz": 102, "highest_NQR_line_MHz": 29.9}, "Pd3": {"Vzz_1e21_V_per_m2": -8.01, "asymmetry": 0.79, "isotope": "105Pd", "quadrupole_coupling_size_MHz": 128, "highest_NQR_line_MHz": 35.0}, "Cu1": {"Vzz_1e21_V_per_m2": -3.77, "asymmetry": 0.49, "Vzz_axis": "along a", "isotope": "63Cu", "quadrupole_coupling_size_MHz": 20.1, "highest_NQR_line_MHz": 10.4}, "Cu2": {"Vzz_1e21_V_per_m2": -3.45, "asymmetry": 0.43, "Vzz_axis": "along c", "isotope": "63Cu", "quadrupole_coupling_size_MHz": 18.4, "highest_NQR_line_MHz": 9.45}, "Al": {"Vzz_1e21_V_per_m2": 0.53, "asymmetry": 0.42, "isotope": "27Al", "quadrupole_coupling_size_MHz": 1.87, "highest_NQR_line_MHz": 0.543}}}, "ground_state": {"method": "r²SCAN", "program": "our DFT code", "energy_above_hull_meV_per_atom": 48, "magnetic_order": "none"}, "notes_on_the_results": {"notes": ["By Löwdin's projections, Cu1's d orbitals hold 9.75 electrons, and dxy + dx²−y² − (dxz + dyz)/2 − dz² is −0.02, with z along the axis of Vzz; Cu2's d orbitals hold 9.75 electrons, and dxy + dx²−y² − (dxz + dyz)/2 − dz² is −0.02, with z along the axis of Vzz. These counts move charge from anions to cations, so they compare only between sites with like neighbours, and to about 0.03 electron. A positive imbalance makes Vzz more positive, but uneven p orbitals, which aren't counted, often outweigh it.", "The gradient at Pd1, Pd2 and Pd3 is what is left of large parts that cancel. In our repeats of gradients over 0.3 × 10²¹ V/m² that passed our other checks, our DFT code's and VASP's sizes differed by over a quarter at 3 of 36 sites of Pd and 12 of 55 of Pt.", "At Pd1, Pd2, Pd3 and Al, a coarser mesh of k-points may change the gradient by up to a quarter, or by 0.04 × 10²¹ V/m² where it is small."]}, "run_times": {"this_property": ["Our DFT code, r²SCAN single point with electric field gradients, 2 runs (8 atoms): 15 s (1,728 k-points) and 26 s (3,600 k-points) on 16 vCPUs (AMD EPYC).", "Our DFT code, r²SCAN single point (8 atoms, 810 k-points): 29 s on 4 vCPUs (AMD EPYC).", "Together these used 13 vCPU-minutes."]}}